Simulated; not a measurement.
{"formula": "Ni3MnSe8", "space_group": "R-3m", "property": "relaxed structure and formation energy", "method": {"name": "r²SCAN+rVV10", "program": "dft", "known_error": "On layered crystals in our tests, it missed measured formation enthalpies by 0.08 eV per atom and volumes by 1.9% on average. Its competing phases and elements may have used any of our builds. Put on one zero, their energies agreed within 0.13 meV per atom in nine of ten, but about one magnetic run in fifty ended in another state."}, "notes": ["A learned potential took the relaxation's first steps, and DFT finished it. No distortion of lower symmetry was looked for, except any that an order of spins or orbitals brings, so the crystal may be unstable against one.", "The hull is built from a list of measured and predicted phases of these elements, in the same method. Most of those were relaxed by a learned potential and then loosely by DFT, which in a few left the potential's cell as it was.", "In our tests the cohesive energies of 22 transition metals missed by 0.4 eV per atom on average, and a compound carries its elements' errors in proportion.", "The states at the Fermi level are averaged over about 0.1 eV.", "A label such as Se1 counts that element's sites, in the structure's order.", "Our list of phases has no other structure of this formula, so none was compared.", "Without a U, r²SCAN+rVV10 can turn an insulating sulfide or selenide with moments into a metal, as r²SCAN did GaV₄S₈ in our tests, though most such metals had no gap in HSE06 either.", "r²SCAN+rVV10 can give a metal moments that are too large, or that the real one lacks, and can choose the wrong order."], "caution": "Some of these results are doubtful; see the notes after them.", "structure": {"cell": {"a": 7.005, "c": 16.747}, "sites": [["Ni", "9d", 0.5, 0, 0.5], ["Mn", "3b", 0, 0, 0.5], ["Se", "6c", 0, 0, 0.241], ["Se", "18h", 0.163, 0.837, 0.0886]], "relaxed_in": "r²SCAN+rVV10", "before_relaxation": {"source": "a calculated one from the Alexandria database", "space_group": "R-3m", "cell": {"a": 7.097, "c": 17.216}, "sites": [["Ni", "9d", 0.5, 0, 0.5], ["Mn", "3b", 0, 0, 0.5], ["Se", "6c", 0, 0, 0.2382], ["Se", "18h", 0.1642, 0.8358, 0.0913]]}}, "values": {"formation_energy_eV_per_atom": -0.389, "energy_above_hull_meV_per_atom": 42, "cohesive_energy_eV_per_atom": 3.71, "band_gap_eV": 0.0, "states_at_fermi_level_per_eV_per_atom": 0.35, "unenhanced_sommerfeld_coefficient_mJ_per_K2_per_mol_of_atoms": 0.84, "density_g_per_cm3": 6.04, "volume_Å3_per_atom": 19.77, "magnetic_order": "antiferromagnetic", "kind_of_order_is_decided_in_this_method": true, "net_moment_μB_per_formula_unit": 0.0, "dimensions_of_bonding": 2, "is_polar": false, "nearest_neighbours_Å": {"Ni–Se": 2.37, "Mn–Se": 2.44}, "neighbours": {"Ni": "6 Se (2 at 2.37 and 4 at 2.39 Å) [NiSe₆ octahedron, angles 85 to 95°]", "Mn": "6 Se at 2.44 Å [MnSe₆ octahedron, angles 86 to 94°]", "Se1": "3 Ni at 2.37 Å", "Se2": "2 Ni at 2.39 Å and 1 Mn at 2.44 Å"}, "shortest_distances_of_other_pairs_Å": {"Ni–Ni": 3.5, "Ni–Mn": 3.5}, "lowest_mixture_of_other_formulas": [{"formula": "NiSe2", "space_group": "Pa-3", "share_of_atoms": 0.75, "formation_energy_eV_per_atom": -0.346, "structure_is_from": "the Materials Project"}, {"formula": "MnSe2", "space_group": "P-3m1", "share_of_atoms": 0.25, "formation_energy_eV_per_atom": -0.685, "structure_is_by_analogy": true}], "energy_above_that_mixture_meV_per_atom": 42}, "notes_on_the_results": {"notes": ["Through its 6 Se, Ni shares edges with 4 Ni and 2 Mn. Through its 6 Se, Mn shares edges with 6 Ni.", "The strongest bonds, judged by their lengths, form layers, and the shortest contact between those is Se–Se at 3.57 Å.", "The formation energy is relative to ferromagnetic fcc Ni, antiferromagnetic δ-Mn (lower in r²SCAN+rVV10 than its usual form) and trigonal Se.", "The MnSe₂ in the mixture lies 50 meV per atom below a measured form, which is in space group Pa-3 (COD 1010097).", "In its magnetic order, a distortion strains the crystal by up to 0.5% and shifts atoms by up to 0.01 Å, which is averaged out in the structure that is given."]}, "run_times": {"relaxation_and_ground_state": ["The learned potential PET-OMat, first guess at the structure, which DFT may not use (12 atoms): 10 s on 4 vCPUs (AMD EPYC).", "r²SCAN+rVV10 single point, 2 runs (12 atoms, spin-polarised): 22 s (50 k-points) and 25 s (80 k-points, light settings) on 4 vCPUs (Intel Xeon).", "r²SCAN+rVV10 single point, 14 runs (spin-polarised, light settings): from 9 s (12 atoms, 80 k-points) to 69 s (24 atoms, 108 k-points) on 16 vCPUs (Intel Xeon), summing to 6.6 min.", "r²SCAN+rVV10 relaxation, 4 runs (spin-polarised): from 35 s (12 atoms, 7×7×7 k-mesh, 4 steps) to 3.8 min (24 atoms, 216 k-points, 5 steps) on 16 vCPUs (Intel Xeon), summing to 5.7 min.", "r²SCAN+rVV10 single point with band energies (24 atoms, 216 k-points, bands at 162 k-points, spin-polarised): 4.5 min on 16 vCPUs (Intel Xeon).", "Together these used 4.6 vCPU-hours."]}}